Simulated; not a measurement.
{"property": "structure and energy of a dislocation's core", "host": "CdTe", "host_structure": "zinc-blende", "dislocation": "90° Shockley partial", "burgers_vector": "1/6⟨112⟩, 2.68 Å long", "line": "⟨110⟩", "glide_plane": "{111}", "form": "glide set, unreconstructed", "series": "The 90° Shockley partial by host and by form, and the dislocations of CdTe.", "cell": "A periodic cell of 288 atoms, 9.3 Å long along the line, has two straight dislocations of opposite sign, joined by a ribbon of intrinsic stacking fault. Each lies 22 Å from the nearest other, and the cell was strained to cancel its mean stress, except along the line. The two cores are chemically unlike, and can carry opposite charges, which shifts each one's electrostatic potential.", "method": "Plane-wave PAW DFT, at 0 K, with no vibrations or spin–orbit coupling. Every run has a cutoff of 330 eV (the middle of its fade, and below the program's default for many elements), with the DFT code's larger frozen core for Cd and Te, and Gaussian smearing of 0.01 eV. r²SCAN relaxed the structures, at its own lattice. The values in HSE06 and a dielectric-dependent r²SCAN hybrid (13.3% exact exchange, which is 1/ε∞ in r²SCAN) are single points on those. Each supercell's energy follows the DFT code's search for lower electronic states, magnetic ones included. Forces are under 0.005 eV/Å on a 1×1×2 k-mesh that is shifted by a quarter step. The final energies and bands are on Γ-centred meshes, of 1×1×6 in r²SCAN, and 1×1×4 in HSE06 and the dielectric-dependent r²SCAN hybrid.", "search": "Classical potentials, fitted to other crystals of this sort or to this one, relaxed 708 starts from elasticity, some after heating. DFT relaxed 3 of their low or well-known forms. The learned potential PET-MAD then relaxed 320 random leaps from the lowest, and DFT relaxed 4 of its other forms. Only neutral, stoichiometric cells of this period were tried.", "definition": "Energies are for each Å of one dislocation, as the mean of the two. The excess is over the same atoms in the perfect crystal, and depends on this cell. The core's energy is that less the array's anisotropic elastic energy and the fault's, such that a lone dipole of width d along x has 2 E_core + 2 K ln(d/b) + γd. So it depends on the choice of b as the core's radius. The excess volume is the cell's over the crystal's for the same atoms, at the crystal's length along the line. Forms are compared by the core's energy, with r²SCAN's elastic and fault energies in every method.", "known_errors": "This kind of calculation missed its check against measurements. Only 4 of 11 HSE06 level depths were within a factor of 1.5 (median error 61%), and those of partials in CdTe, ZnSe and GaN, which charge each other in these cells, were 680–850% too deep. r²SCAN matched 9 of 11 imaged forms, no better than guessing, missing AlN's edge and GaN's mixed core. Two spacings in CdTe were 1% and 11% too wide. Energies and bond lengths are unchecked. For the lowest forms of 12 partials and Lomer dislocations, a cell with 1.8 times the atoms changed the core's energy by 0.005 eV/Å (2%) on average, and the array's HSE06 gap by 0.05 eV (5%). Split and metallic cores can change several times as much. In 19 random cases, twice as many leaps from another seed found a lower form twice, by up to 0.015 eV/Å (4%), and once missed the first search's, by 0.07 eV/Å (12%). In 58 tests of r²SCAN, PBEsol and RPBE on small cells, these settings gave forces within 0.5% of those at 600 eV with the default cores.", "doubts": ["Some of these results are doubtful; see the notes after them."], "excess_energy_eV_per_ang": {"r²SCAN": 0.347, "HSE06": 0.355, "dielectric-dependent r²SCAN hybrid": 0.361}, "agreement": "They span 0.014 eV/Å, or 4% of their mean size.", "in_r²SCAN": {"core_energy_eV_per_ang": 0.183, "elastic_energy_eV_per_ang": 0.157, "prefactor_K_eV_per_ang": 0.078, "fault_energy_mJ_per_m2": 9, "excess_volume_ang3_per_ang": 1.0, "crystal": {"lattice_ang": {"a": 6.558}, "stiffness_GPa": {"C11": 52, "C12": 35, "C44": 20}}}, "forms": {"energy_over_r²SCAN's_lowest_form_eV_per_ang": {"Te core: glide set, unreconstructed; Cd core: a bonding that the learned potential proposed, split or spread over 8 Å": {"r²SCAN": 0.0, "HSE06": 0.0, "dielectric-dependent r²SCAN hybrid": 0.0}, "Te core: glide set, unreconstructed; Cd core: another bonding, which relaxed from the start 'glide set, with the single-period reconstruction'": {"r²SCAN": 0.0, "HSE06": 0.014, "dielectric-dependent r²SCAN hybrid": 0.007}, "Te core: glide set, unreconstructed; Cd core: another bonding, which relaxed from the start 'glide set, with the double-period reconstruction', split or spread over 7 Å": {"r²SCAN": 0.003, "HSE06": 0.015, "dielectric-dependent r²SCAN hybrid": 0.009}, "glide set, unreconstructed": {"r²SCAN": 0.004, "HSE06": 0.005, "dielectric-dependent r²SCAN hybrid": 0.005}}, "agreement": "No method puts another form more than 0.005 eV/Å below r²SCAN's lowest.", "caution": "Some of these results are doubtful; see the notes after them.", "notes_on_the_results": {"caution": ["The forms' two cores ended from 21 to 27 Å apart along x. The elastic term makes up for that only roughly: one 60° core of Si differed by 0.06 eV/Å (18%) between 17 and 21 Å."]}}, "Kohn_Sham_levels": {"about": "In eV above the perfect crystal's valence edge, as the potential at the atoms farthest from the cores places it, and at the mesh's k-points. They include the shifts from the array's strain and its fault. Where has_gap is false, bands overlap or are partly filled. bands has up to four filled and four empty ones that reach into the gap (in a magnetic cell each is one spin's), each as its lowest and highest level, its filling, and at its end nearest mid-gap its shares within 2.3 bonds of the Te core and the Cd core (where an even spread gives 0.11).", "r²SCAN": {"crystal's_gap": 1.17, "highest_filled_level": 1.04, "lowest_empty_level": 1.02, "has_gap": false}, "HSE06": {"crystal's_gap": 1.52, "highest_filled_level": 1.12, "lowest_empty_level": 1.35, "has_gap": true, "bands": [[0.34, 0.38, 1.0, 0.94, 0.0], [0.34, 0.48, 1.0, 0.78, 0.0], [0.66, 0.99, 1.0, 0.96, 0.0], [0.97, 1.12, 1.0, 0.92, 0.0], [1.35, 2.19, 0.0, 0.04, 0.38]]}, "dielectric-dependent r²SCAN hybrid": {"crystal's_gap": 1.82, "highest_filled_level": 1.15, "lowest_empty_level": 1.63, "has_gap": true}}, "structure_in_r²SCAN": {"about": "z is along the line, and y normal to {111}. The atoms nearest to a core are given as element, x, y and z in Å from its middle, and Löwdin charge in e (less the cell's mean). Atoms count as bonded within 1.2 times the crystal's bond, and like ones that share no unlike neighbour within 1.22 times their covalent radii's sum and 1.4 bonds (1.5 if both lack a neighbour). A core is named after the element of most of its oddly bonded atoms.", "cell_ang": [[22.64, -22.82, 0.0], [25.43, 22.82, 0.0], [0.0, 0.0, 9.27]], "Te core": {"period_ang": 4.64, "in_9.27_ang_of_line": {"rings_of_3_4_5_or_7_atoms": {}, "atoms_without_their_four_usual_neighbours": {"Te bonded to 3 Cd": 4}}, "shortest_and_longest_bonds_ang": {"Cd–Te": [2.75, 2.99]}, "least_and_greatest_bond_angle_deg": [98, 122], "least_and_greatest_Voronoi_volume_percent_over_the_crystal's": [-3.2, 4.0], "electron's_potential_energy_around_it_over_the_far_atoms'_eV": 0.37, "atoms": ["Te -1.22 -0.26 6.96 -1.00", "Te -1.22 -0.26 2.32 -1.00", "Te 1.87 -0.25 9.27 -1.00", "Te 1.87 -0.25 4.64 -1.00", "Cd -2.49 0.51 4.64 1.06", "Cd -2.49 0.51 0.00 1.06", "Cd 3.15 0.50 2.32 1.06", "Cd 3.15 0.50 6.95 1.06", "Cd -1.63 -2.99 2.32 1.08", "Cd -1.63 -2.99 6.96 1.08", "Cd 2.20 -2.99 9.27 1.08", "Cd 2.20 -2.99 4.64 1.08", "Te -1.81 3.43 4.64 -1.07", "Te -1.81 3.43 0.00 -1.07", "Te -0.42 -4.11 4.64 -1.10", "Te -0.42 -4.11 0.00 -1.10", "Te 2.46 3.41 2.32 -1.07", "Te 2.46 3.41 6.96 -1.07", "Cd 0.99 4.18 9.27 1.07", "Cd 0.99 4.18 4.64 1.07", "Te -5.29 -0.24 4.64 -1.07", "Te -5.29 -0.24 0.00 -1.07", "Te 3.48 -4.08 2.32 -1.08", "Te 3.48 -4.08 6.95 -1.08", "Cd -3.08 4.41 6.96 1.07", "Cd -3.08 4.41 2.32 1.07"]}, "Cd core": {"period_ang": 4.64, "in_9.27_ang_of_line": {"rings_of_3_4_5_or_7_atoms": {}, "atoms_without_their_four_usual_neighbours": {"Cd bonded to 3 Te": 4}}, "shortest_and_longest_bonds_ang": {"Cd–Te": [2.72, 2.98]}, "least_and_greatest_bond_angle_deg": [89, 122], "least_and_greatest_Voronoi_volume_percent_over_the_crystal's": [-4.7, 14.3], "electron's_potential_energy_around_it_over_the_far_atoms'_eV": -0.41, "atoms": ["Cd 1.91 0.21 2.32 1.03", "Cd 1.91 0.21 6.95 1.03", "Cd -2.18 0.28 9.27 1.03", "Cd -2.18 0.28 4.64 1.03", "Te 2.43 -1.20 9.27 -1.07", "Te 2.43 -1.20 4.64 -1.07", "Te -2.63 -1.16 6.95 -1.08", "Te -2.63 -1.16 2.32 -1.08", "Te 1.82 2.94 6.95 -1.08", "Te 1.82 2.94 2.32 -1.08", "Te -2.08 3.00 9.27 -1.08", "Te -2.08 3.00 4.64 -1.08", "Cd 0.57 3.95 4.64 1.09", "Cd 0.57 3.95 9.27 1.09", "Cd 1.98 -4.12 9.27 1.07", "Cd 1.98 -4.12 4.63 1.07", "Cd -2.26 -4.12 6.95 1.07", "Cd -2.26 -4.12 2.32 1.07", "Te -0.79 -4.86 4.64 -1.07", "Te -0.79 -4.86 9.27 -1.07", "Cd -3.47 3.92 6.95 1.08", "Cd -3.47 3.92 2.32 1.08", "Cd 5.24 -0.17 9.27 1.07", "Cd 5.24 -0.17 4.63 1.07"]}}, "notes_on_the_results": {"doubts": ["In r²SCAN this cell has little or no gap, so its energy and structure may depend on the few k-points along the line, and a hybrid's gap or moments there can be false.", "In HSE06 the lowest form's Te core, which has taken electrons from the Cd core, narrows the gap by 1.1 eV, about 840% more than the 0.119 eV from luminescence (Hildebrandt et al., 1997)."]}, "run_times": ["r²SCAN relaxations of a clean dipole's atoms and cell, in the DFT code, 3 runs (288 atoms): 74 to 79 s each on one H100.", "r²SCAN single point of a clean dipole, with a search for lower electronic states, in the DFT code (288 atoms): 55 s on one H200.", "HSE06 single point of a clean dipole, with a search for lower electronic states, in the DFT code (288 atoms): 64 s on one H200.", "dielectric-dependent r²SCAN hybrid single point of a clean dipole, with a search for lower electronic states, in the DFT code (288 atoms): 84 s on one H200.", "r²SCAN relaxations of the stacking fault alone, in the DFT code (12 atoms): 113 s on 8 vCPUs (AMD EPYC).", "a search for other forms of the cores, with the learned potential PET-MAD, 2 runs (288 atoms): 335 to 537 s each on 16 vCPUs (AMD EPYC, Intel Xeon).", "r²SCAN single point of the perfect supercell, with a search for lower electronic states, in the DFT code (288 atoms): 30 s on one H200.", "HSE06 single point of the perfect supercell, with a search for lower electronic states, in the DFT code (288 atoms): 41 s on one H200.", "dielectric-dependent r²SCAN hybrid single point of the perfect supercell, with a search for lower electronic states, in the DFT code (288 atoms): 60 s on one H200.", "r²SCAN relaxations of a clean dipole's atoms and cell, in the DFT code (288 atoms): 58 s on one H200."]}